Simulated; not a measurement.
{"title": "Selective deposition: H₂ [hydrogen] on what MoCl₅ [molybdenum pentachloride] leaves on a disordered RuO₂ layer on Ru(0001), with 3.8 OH per nm² (a model of ruthenium's native oxide)", "notation": "A star marks what is bound to the surface. Where an atom is called the face's, it may be the fragment's.", "series": [{"series": "Selective deposition: H₂ [hydrogen] on what MoCl₅ [molybdenum pentachloride] leaves on each surface", "what_changes": "the surface"}, {"series": "Selective deposition: H₂ [hydrogen] on what each precursor leaves on a disordered RuO₂ layer on Ru(0001), with 3.8 OH per nm² (a model of ruthenium's native oxide)", "what_changes": "the precursor"}, {"series": "Selective deposition: each co-reactant on what MoCl₅ [molybdenum pentachloride] leaves on a disordered RuO₂ layer on Ru(0001), with 3.8 OH per nm² (a model of ruthenium's native oxide)", "what_changes": "the co-reactant"}], "method": {"slab": "The slab has 3 atomic layers of the metal, of which the lowest is held at the bulk's places, under 16 formula units of RuO₂ that a learned potential cooled from 1400 K. r²SCAN+rVV10 chose the places of three split water molecules, and then relaxed shaken forms and the potential's annealed ones, until 60 further shakes gained under 0.02 eV. It carries the product of the fastest first reaction that was found, MoCl₅ → MoCl₄* + Cl*. For this record DFT relaxed all but the 25 held atoms of the slab's 138 (MoRu₉₁H₆O₃₅Cl₅), in a periodic cell of 13.49 by 13.49 Å at 120° (1.57 nm²) that is 27.5 Å high.", "dft": "Plane-wave PAW DFT, with a cutoff of 540 eV (around which the plane waves fade out), the single k-point (0.25, 0.25), Gaussian smearing of 0.2 eV and a dipole correction. Each gas is one molecule in a box, at the same cutoff. Structures were converged on r²SCAN+rVV10's own forces, to 0.03 eV/Å unless a doubt says otherwise, by our optimiser, in which a learned potential only chooses the next point. Each energy is then a single point with a search for lower electronic states, magnetic ones included. The values in optB88-vdW, rev-vdW-DF2 and RPBE are such single points on r²SCAN+rVV10's structures, and not those methods' own minima or saddles. RPBE has no dispersion term, so can put a state that dispersion binds, as it does a large adsorbed molecule, far too high.", "search_for_poses": "The bound state is the lowest unreacted one that the searches for reactions met, so only places near the reacting sites were tried.", "search_for_reactions": "The sorts of reaction were chosen by rule, from the molecule's groups and the face's sites. Each was searched with the potential PET-MAD (PET-MAD-S 1.6, learned from r²SCAN without spin), with D3(BJ) added, from many docked starts at a few sites of each kind, by climbing from half-made bonds and by driving them. DFT followed the likeliest paths of the likeliest sorts, going by their tops and by how firmly their products are held. A product is its own path's, and a lower one may lie at another site. A saddle has a negative curvature in DFT, and was followed down on both sides. No barrier was searched for between the gas, the bound state and a path's own start. A lower path, or another reaction altogether, may exist.", "warnings": "The optimiser's points go through the program's interface for dynamics, which can warn of a trajectory's energy whenever the search jumps to an unrelated structure. A real change of electronic state at a given structure shows against its single point, and is then listed as a doubt.", "states": "All of these are r²SCAN+rVV10's, unless a key names another method. An atom's number is its place in the cell, and a bonded neighbour is any atom within about 1.3 times the sum of the covalent radii, which at a saddle can be a mere contact. Energies count from the surface before the step, with any arriving gas far away. An imaginary wavenumber is from DFT's curvature along a direction that the optimiser's model gave, so its size is a lower limit. Atoms' moments are Hirshfeld's. Where a molecule has no bound empty level, its LUMO is a state of its box. The dipole is the whole cell's, and is positive where its positive end is on top. Lists of vibrations hold the other atoms still, and so can give a smaller imaginary one. Positions are those of the molecule and the atoms that hold it, with the vacuum along +z."}, "known_errors": ["This method's transition states missed our check against measurements: r²SCAN+rVV10 put 18 of 19, mostly of small molecules on silicon and metals, lower against the gas than experiments do, and was off by 0.38 eV on average (76% of their mean size, or 3.7 decades in a rate at 250 °C), and rev-vdW-DF2 by 0.30 eV (59%). A second check judged r²SCAN+rVV10's mean errors by pass marks that we fixed beforehand. Its measurements are mostly of small molecules, and its desorptions mostly of weakly bound ones, near 200 K. The 55 free-energy barriers to desorption from metals were 22% off, mostly too high, which passes, but is no better than guessing one value for all (rev-vdW-DF2 was 30% off, mostly too low, and misses). Without Au and Ag r²SCAN+rVV10's error is 32%, which would miss. The 31 on bare oxides and graphite were 18% off, which passes (rev-vdW-DF2 was 29% off, and misses). The 20 prefactors of desorption were 1.5 decades off, mostly too high, which only just passes, but is no better than guessing one value for all. The 16 free-energy barriers to a first reaction on metals were 26% off, mostly too low, which misses (rev-vdW-DF2 was 26% off, mostly too low, and misses). The 14 free-energy barriers to a layer's decomposition on metals were 51% off, mostly too high, which misses, and is no better than guessing one value for all (rev-vdW-DF2 was 50% off, and misses). The worst was four times too high, in a perfect layer that left its fragments no free site, and 3 more layers gave no value. The 10 chances that a precursor reacts at a collision were 4.2 decades off, too high in 8, which misses, and is no better than guessing one value for all (rev-vdW-DF2 was 4.0 decades off, too high in 8, and misses). About half of those references are our estimates from the dose that saturates a face, whereas the calculation is for its best site. The 12 chances that H₂ or CH₄ reacts at a collision with a metal were 1.6 decades off, too high in 12, which passes (rev-vdW-DF2 was 1.0 decades off, too high in 10, and passes). The 43 full layers' densities were 27% off, which misses. On metals the outcome was right for 42 of 43 molecules that react on heating, and 18 of 27 that leave whole, which misses. Another 5 of its slowest cases hadn't ended. No rate was checked for a precursor of Mo, Ru or Hf, on a native oxide, or for any precursor on a layer.", "In r²SCAN+rVV10, 39 bound states moved by 0.02 eV on average (1% of the binding), and by 0.2 eV at most. The tops of 34 fastest reactions moved by 0.11 eV (11% of the barrier): four were lower by 0.1 to 0.5 eV, and three were higher, the worst by 0.8 and 1.2 eV. Once a slower reaction's top fell by 0.5 eV, which made it the fastest. Both searches share their potentials and their rules for sites, so they can miss the same path.", "Outside the rates, energies are electronic ones, extrapolated to no smearing, with no zero-point, thermal or entropy terms and no spin–orbit coupling. They hold for this slab and coverage, and the slab's size wasn't varied for this case.", "The face is one ideal slab, without steps, defects or impurities other than any that its description names, and it carries one such molecule in each cell.", "These are calculated steps on ideal slabs, and no forecast of whether or where a film grows, even where the methods agree. A rule that we built on such steps called 22 of 50 published cases of selective deposition rightly (44%), where always saying “no selectivity” gets 25."], "doubts": ["The fragment is taken as given. By r²SCAN+rVV10 at 250 °C and 10 Pa it forms at 10^4.1 s⁻¹ for each site, and falls back at 10^7.6 s⁻¹. That first reaction has doubts of its own.", "Some of these results are doubtful; see the notes after them."], "binding": {"value": {"quantity": "adsorption energy, which is negative where it binds. With its sign turned it's the barrier to desorption, if none lies in the way of adsorption", "eV": {"r²SCAN+rVV10": -0.06, "optB88-vdW": -0.07, "rev-vdW-DF2": -0.05, "RPBE": 0.03}, "agreement": "The slab's 3 methods with dispersion agree on the sign, and span 0.02 eV, about a value near zero."}, "held_by": "no bond or hydrogen bond, going by distances", "shortest_distances_Å": {"its H to the face's H": 2.16}, "states": {"the surface alone": {"bonded_neighbours_Å": {"H126": "O123 0.97"}, "bader_charges_e": {"H126": 0.6}, "moments_muB": {"cell": -3.83, "H126": 0.0}, "work_function_eV": 6.01, "cell's_moment_by_method_muB": {"r²SCAN+rVV10": 3.8, "rev-vdW-DF2": 0.5, "optB88-vdW": 0.3, "RPBE": 0.2}, "dipole_e_Å": -0.65}, "the free molecule": {"bonded_neighbours_Å": {"H139": "H140 0.74", "H140": "H139 0.74"}, "bader_charges_e": {"H139": 0.0, "H140": 0.0}, "homo_lumo_gap_eV": {"r²SCAN+rVV10": 10.91}}, "the bound molecule": {"bonded_neighbours_Å": {"H126": "O123 0.97", "H139": "H140 0.75", "H140": "H139 0.75"}, "bader_charges_e": {"H126": 0.61, "H139": 0.01, "H140": -0.01, "sum over the atoms from the gas": 0.0}, "moments_muB": {"cell": -4.0, "H126": 0.0, "H139": 0.0, "H140": 0.0}, "work_function_eV": 6.0, "dipole_e_Å": -0.64}}, "vibrations": {"method": "r²SCAN+rVV10, harmonic, with imaginary wavenumbers written as negative", "moving_atoms": "H2", "zero_point_energy_less_the_reactants_eV": 0.05, "wavenumbers_per_cm": [4367, 412, 204, 176, 105, 37]}, "positions_Å": "O123 10.95 -4.77 14.46; H126 10.92 -5.22 15.32; H139 12.18 -5.29 17.07; H140 11.85 -4.68 17.34"}, "notes_on_the_binding": ["In optB88-vdW the atoms' moments differ much from r²SCAN+rVV10's in the surface alone and the bound molecule.", "In rev-vdW-DF2 the atoms' moments differ much from r²SCAN+rVV10's in the surface alone and the bound molecule.", "In RPBE the atoms' moments differ much from r²SCAN+rVV10's in the surface alone and the bound molecule."], "reactions": [{"sort": "transfer of its hydrogen to the fragment's Cl", "equation": "MoCl₄* + H₂ → MoHCl₃* + HCl", "reacting_bonds": {"where_the_path's_search_began": "at the grafted Mo, with the molecule's hydrogen going straight to the Cl", "bonds_to_form": ["H140–Cl134", "Mo133–H139"], "bonds_to_break": ["H139–H140"], "bonds_free_to_break_or_stay": ["Ru118–Cl134", "Mo133–Cl134"]}, "outcome": "Two saddles were found on the path. The product has a lower form, which DFT relaxed from another start, and the way to it wasn't calculated.", "doubts": ["Some of these results are doubtful; see the notes after them."], "values": [{"quantity": "barrier, from the bound molecule to the highest saddle", "eV": {"r²SCAN+rVV10": 1.1, "optB88-vdW": 1.13, "rev-vdW-DF2": 1.1, "RPBE": 1.19}, "agreement": "The slab's 3 methods with dispersion span 0.03 eV, or 3% of r²SCAN+rVV10's value."}, {"quantity": "energy of the highest saddle, from the reactants apart", "eV": {"r²SCAN+rVV10": 1.04, "optB88-vdW": 1.06, "rev-vdW-DF2": 1.05, "RPBE": 1.22}, "agreement": "The slab's 3 methods with dispersion agree on the sign, and span 0.02 eV, or 2% of r²SCAN+rVV10's value. RPBE, without dispersion, has the same sign as r²SCAN+rVV10."}, {"quantity": "reaction energy with all the products on the surface, from the reactants apart", "eV": {"r²SCAN+rVV10": 0.76, "optB88-vdW": 0.81, "rev-vdW-DF2": 0.75, "RPBE": 1.07}, "agreement": "The slab's 3 methods with dispersion agree on the sign, and span 0.06 eV, or 8% of r²SCAN+rVV10's value. RPBE, without dispersion, has the same sign as r²SCAN+rVV10."}, {"quantity": "reaction energy with the by-product in the gas, from the reactants apart", "eV": {"r²SCAN+rVV10": 1.53, "optB88-vdW": 1.6, "rev-vdW-DF2": 1.52, "RPBE": 1.12}, "agreement": "The slab's 3 methods with dispersion agree on the sign, and span 0.08 eV, or 5% of r²SCAN+rVV10's value. RPBE, without dispersion, has the same sign as r²SCAN+rVV10."}, {"quantity": "the same, with the product in its settled form", "eV": {"r²SCAN+rVV10": 1.32, "optB88-vdW": 1.21, "rev-vdW-DF2": 1.03, "RPBE": 1.06}, "agreement": "The slab's 3 methods with dispersion agree on the sign, and span 0.29 eV, or 22% of r²SCAN+rVV10's value. RPBE, without dispersion, has the same sign as r²SCAN+rVV10."}, {"quantity": "desorption energy of the by-product, which includes the surface's relaxation afterwards, with no barrier searched for", "eV": {"r²SCAN+rVV10": 0.77, "optB88-vdW": 0.78, "rev-vdW-DF2": 0.77, "RPBE": 0.05}, "agreement": "The slab's 3 methods with dispersion agree on the sign, and span 0.01 eV, or 1% of r²SCAN+rVV10's value. RPBE, without dispersion, has the same sign as r²SCAN+rVV10."}], "notes": ["In optB88-vdW the atoms' moments differ much from r²SCAN+rVV10's in the surface before the step, saddle 1, saddle 2, the path's end, the adsorbed complex, the surface after the step and the settled product.", "In rev-vdW-DF2 the atoms' moments differ much from r²SCAN+rVV10's in the surface before the step, saddle 1, saddle 2, the path's end, the adsorbed complex, the surface after the step and the settled product.", "In RPBE the atoms' moments differ much from r²SCAN+rVV10's in the surface before the step, saddle 1, saddle 2, the path's end, the adsorbed complex, the surface after the step and the settled product."], "states": [{"state": "the path's start", "is": "a minimum", "energy_eV": -0.03, "lengths_Å": {"H140–Cl134": 3.13, "Mo133–H139": 4.8, "H139–H140": 0.74, "Ru118–Cl134": 2.4, "Mo133–Cl134": 2.56}}, {"state": "saddle 1", "is": "a saddle", "energy_eV": 0.5, "lengths_Å": {"H140–Cl134": 2.43, "Mo133–H139": 2.57, "H139–H140": 0.75, "Ru118–Cl134": 2.3, "Mo133–Cl134": 3.48}, "angles_deg": {"H139–H140–Cl134": 162, "Ru118–Cl134–H140": 111, "Mo133–Cl134–H140": 49, "H140–H139–Mo133": 85, "Cl134–Mo133–H139": 61}, "imaginary_wavenumber_per_cm": 253, "bonded_neighbours_Å": {"Ru118": "O110 1.83, O113 1.96, O111 2.06, O77 2.08, O130 2.13, Cl134 2.30", "Mo133": "O111 1.82, O130 2.39, Cl138 2.25, Cl136 2.26, Cl135 2.28", "Cl134": "Ru118 2.30", "H139": "H140 0.75", "H140": "H139 0.75"}, "bader_charges_e": {"Ru118": 1.7, "Mo133": 2.11, "Cl134": -0.47, "H139": -0.02, "H140": 0.03}, "moments_muB": {"cell": -4.64, "Ru118": -0.95, "Mo133": 1.13, "Cl134": -0.06, "H139": 0.0, "H140": 0.0}, "work_function_eV": 5.87, "dipole_e_Å": -0.53}, {"state": "intermediate 1", "is": "a minimum", "energy_eV": 0.37, "lengths_Å": {"H140–Cl134": 2.15, "Mo133–H139": 2.01, "H139–H140": 0.79, "Ru118–Cl134": 2.31, "Mo133–Cl134": 3.69}, "other_bonds_since_the_reactants": "Mo133–H140 formed"}, {"state": "saddle 2", "is": "a saddle", "energy_eV": 1.04, "lengths_Å": {"H140–Cl134": 1.31, "Mo133–H139": 1.7, "H139–H140": 1.85, "Ru118–Cl134": 2.54, "Mo133–Cl134": 3.85}, "angles_deg": {"H139–H140–Cl134": 121, "Ru118–Cl134–H140": 97, "Mo133–Cl134–H140": 46, "H140–H139–Mo133": 120, "Cl134–Mo133–H139": 40}, "imaginary_wavenumber_per_cm": 450, "bonded_neighbours_Å": {"Ru118": "O110 1.83, O113 1.98, O77 1.99, O111 2.06, O130 2.14, Cl134 2.54", "Mo133": "H139 1.70, O111 1.81, O130 2.33, Cl138 2.24, Cl135 2.29, Cl136 2.47", "Cl134": "H140 1.31, Ru118 2.54", "H139": "Mo133 1.70", "H140": "Cl134 1.31"}, "bader_charges_e": {"Ru118": 1.63, "Mo133": 2.1, "Cl134": -0.27, "H139": -0.32, "H140": 0.37}, "moments_muB": {"cell": -4.27, "Ru118": -0.64, "Mo133": 0.91, "Cl134": 0.0, "H139": 0.01, "H140": 0.0}, "work_function_eV": 5.76, "dipole_e_Å": -0.43}, {"state": "the path's end", "is": "a minimum", "energy_eV": 0.76, "lengths_Å": {"H140–Cl134": 1.48, "Mo133–H139": 1.68, "H139–H140": 2.94, "Ru118–Cl134": 2.45, "Mo133–Cl134": 3.77}, "bonded_neighbours_Å": {"Ru118": "O110 1.82, O113 1.97, O77 2.02, O111 2.08, O130 2.13, Cl134 2.45", "Mo133": "H139 1.68, O111 1.81, O130 2.28, Cl138 2.25, Cl135 2.30, Cl136 2.49", "Cl134": "H140 1.48, Ru118 2.45", "H139": "Mo133 1.68", "H140": "Cl134 1.48, Cl137 1.63"}, "bader_charges_e": {"Ru118": 1.65, "Mo133": 2.11, "Cl134": -0.41, "H139": -0.27, "H140": 0.42}, "moments_muB": {"cell": -4.74, "Ru118": -0.76, "Mo133": 0.82, "Cl134": 0.0, "H139": 0.01, "H140": 0.0}, "work_function_eV": 5.89, "dipole_e_Å": -0.54, "other_bonds_since_the_reactants": "Cl137–H140 formed"}, {"state": "the surface after the step", "is": "a minimum", "lengths_Å": {"Mo133–H139": 1.7}, "bonded_neighbours_Å": {"Ru118": "O110 1.81, O113 1.95, O77 1.96, O111 2.04, O130 2.16", "Mo133": "H139 1.70, O111 1.83, O130 2.27, Cl138 2.23, Cl135 2.28, Cl136 2.53", "H139": "Mo133 1.70"}, "bader_charges_e": {"Ru118": 1.67, "Mo133": 2.1, "H139": -0.28}, "moments_muB": {"cell": -5.28, "Ru118": -1.04, "Mo133": 0.88, "H139": 0.01}, "work_function_eV": 5.98, "cell's_moment_by_method_muB": {"r²SCAN+rVV10": 5.3, "rev-vdW-DF2": 0.3, "optB88-vdW": 0.0, "RPBE": 0.4}, "dipole_e_Å": -0.62}, {"state": "the leaving gas", "is": "a molecule of HCl", "lengths_Å": {"H140–Cl134": 1.28}, "bonded_neighbours_Å": {"Cl134": "H140 1.28", "H140": "Cl134 1.28"}, "bader_charges_e": {"Cl134": -0.29, "H140": 0.29}, "homo_lumo_gap_eV": {"r²SCAN+rVV10": 7.77}}, {"state": "the settled product", "bonded_neighbours_Å": {"Ru118": "O110 1.84, O113 1.94, O77 1.95, O111 2.04, O130 2.11", "Mo133": "H139 1.66, O111 1.91, O130 2.29, Cl138 2.28, Cl135 2.35, Cl137 2.54, Cl136 2.58", "H139": "Mo133 1.66"}, "bader_charges_e": {"Ru118": 1.55, "Mo133": 2.01, "H139": -0.17}, "moments_muB": {"cell": -1.79, "Ru118": 0.07, "Mo133": -0.02, "H139": 0.0}, "work_function_eV": 5.86, "dipole_e_Å": -0.51}], "vibrations_at_its_top": {"method": "r²SCAN+rVV10, harmonic, with imaginary wavenumbers written as negative", "moving_atoms": "H2Cl", "zero_point_energy_less_the_reactants_eV": 0.11, "wavenumbers_per_cm": [2639, 1864, 733, 611, 560, 168, 137, 100, -449]}, "positions_Å": {"saddle 2": "O77 11.96 1.16 12.30; O110 13.76 2.92 13.82; O111 10.57 1.05 14.86; O113 10.98 3.68 13.65; Ru118 12.13 2.11 14.04; O130 12.88 0.18 14.57; Mo133 11.06 -0.34 15.92; Cl134 12.49 3.22 16.30; Cl135 12.56 -1.90 16.65; Cl136 10.16 -2.04 14.37; Cl138 9.32 -0.54 17.33; H139 11.77 0.67 17.09; H140 11.61 2.51 16.96", "the surface after the step": "O77 11.96 1.14 12.21; O110 13.71 3.03 14.06; O111 10.59 1.06 14.66; O113 11.00 3.67 13.60; Ru118 12.15 2.12 13.89; O130 12.93 0.20 14.47; Mo133 11.18 -0.18 15.87; Cl135 12.70 -1.65 16.74; Cl136 10.14 -1.99 14.44; Cl138 9.57 -0.25 17.42; H139 11.95 1.07 16.72"}, "notes_on_the_results": {"doubts": ["Its rate has the by-product leave before the product takes its settled form. If the two go together, the reaction may last more readily than its rate says, by up to 1.2 decades in r²SCAN+rVV10 at 250 °C.", "Another proposed path, which might be lower, came to nothing in DFT. The path has a hump, at which no saddle was found.", "The program warned of the electronic state or energy of intermediate 1 (lower energy magnetic state).", "The single point of saddle 2 has a force of 0.22 eV/Å, where the run that made its structure had 0.02.", "The program warned of the electronic state or energy of saddle 2 (lower energy magnetic state).", "The single point of the adsorbed complex has a force of 0.23 eV/Å, where the run that made its structure had 0.03.", "The single point of the settled product has a force of 0.26 eV/Å, where the run that made its structure had 0.03.", "The program warned of the electronic state or energy of the settled product (changed order)."]}}], "rates": {"about": "Rates are by transition-state theory, from each named method's energies on r²SCAN+rVV10's structures, with a value for each temperature. The spread is the range of the methods' logarithms. rev-vdW-DF2 and optB88-vdW are close kin, so their agreement shows little. Gases are ideal, with their translation, rigid rotation, symmetry number and spin. Calculated vibrations are r²SCAN+rVV10's harmonic ones, of the whole molecule and of the surface's light atoms that it engages. A small imaginary one counts as real, and any under 50 cm⁻¹ is raised to that. Every site is taken to cover 0.2 nm², to match the calculated one, to ignore its neighbours and to trap each molecule that strikes it while it's empty. Desorption follows from that by detailed balance. “At once” marks a constant over kT/h, about 10¹³ s⁻¹, where this theory fails and no spread is given. A reaction's rate is how fast an unreacted site is converted for good, if that were its only reaction. A product can fall back until its by-product leaves, or until a further step uses it up, which is assumed to take a second. Only the time that a site spends unreacted is counted, so a rate can exceed that step's. The rate includes the wait for a molecule, so it can't exceed the collisions, and methods that all reach that limit may still differ on the barrier. Tunnelling, other conformers and a weakly bound molecule's free gliding are left out, so the spread isn't the whole error. These are single steps on an ideal face, and not rates of growth.", "celsius": [150, 250, 350, 450], "gas_pressure_Pa": 10, "log10_collisions_with_a_site_per_second": [5.3, 5.2, 5.2, 5.1], "the_whole_molecule": {"vibrations": "calculated", "entropy_of_adsorption_J_per_mol_K_at_250_C_and_1_bar": -68, "desorption": {"log10_prefactor_per_second_at_250_C": 12.5, "log10_rate_constant_per_second": {"r²SCAN+rVV10": [12.9, 12.9, 12.8, 12.7], "rev-vdW-DF2": ["at once", 12.9, 12.8, 12.8], "optB88-vdW": [12.8, 12.8, 12.7, 12.7], "spread": [null, 0.1, 0.1, 0.1]}}, "log10_share_of_sites_taken_if_it_did_not_react": {"r²SCAN+rVV10": [-7.7, -7.6, -7.6, -7.6], "rev-vdW-DF2": [-7.7, -7.7, -7.7, -7.6], "optB88-vdW": [-7.6, -7.6, -7.6, -7.5], "spread": [0.1, 0.1, 0.1, 0.1]}}, "reactions": [{"equation": "MoCl₄* + H₂ → MoHCl₃* + HCl", "vibrations": "calculated", "over_its_transition_state_from_the_bound_molecule": {"log10_prefactor_per_second_at_250_C": 10.6, "arrhenius_activation_energy_eV_at_250_C": {"r²SCAN+rVV10": 1.09, "rev-vdW-DF2": 1.09, "optB88-vdW": 1.12}, "log10_rate_constant_per_second": {"r²SCAN+rVV10": [-2.4, 0.1, 1.8, 3.0], "rev-vdW-DF2": [-2.4, 0.1, 1.8, 3.0], "optB88-vdW": [-2.8, -0.2, 1.5, 2.8], "spread": [0.4, 0.3, 0.3, 0.2]}}, "log10_reverse_rate_constant_per_second": {"r²SCAN+rVV10": [9.4, 10.2, 10.7, 11.1], "rev-vdW-DF2": [9.3, 10.1, 10.7, 11.1], "optB88-vdW": [9.8, 10.5, 11.0, 11.4], "spread": [0.5, 0.4, 0.3, 0.3]}, "desorption_of_its_by_product": {"log10_prefactor_per_second_at_250_C": 16.2, "arrhenius_activation_energy_eV_at_250_C": {"r²SCAN+rVV10": 0.75, "rev-vdW-DF2": 0.75, "optB88-vdW": 0.76}, "log10_rate_constant_per_second": {"r²SCAN+rVV10": [7.2, 8.9, 10.1, 10.9], "rev-vdW-DF2": [7.3, 9.0, 10.1, 10.9], "optB88-vdW": [7.1, 8.8, 10.0, 10.8], "spread": [0.2, 0.2, 0.1, 0.1]}}, "log10_chance_that_a_colliding_molecule_reacts_before_it_leaves": {"r²SCAN+rVV10": [-17.5, -14.1, -11.8, -10.2], "rev-vdW-DF2": [-17.5, -14.0, -11.7, -10.2], "optB88-vdW": [-18.3, -14.7, -12.3, -10.6], "spread": [0.8, 0.7, 0.6, 0.4]}, "log10_rate_per_site_per_second": {"r²SCAN+rVV10": [-12.3, -8.9, -6.6, -5.0], "rev-vdW-DF2": [-12.2, -8.8, -6.6, -5.0], "optB88-vdW": [-13.1, -9.5, -7.1, -5.4], "spread": [0.9, 0.7, 0.5, 0.4]}}]}, "notes_on_the_results": {"doubts": ["This is one patch of 1.6 nm², whose sites differ from each other and from other patches', and it has many forms of much the same energy. Its thickness and oxygen content were set, and not calculated. In r²SCAN+rVV10 some of its Ru have weak moments, which weren't checked against a measurement.", "The single point of the bound molecule has a force of 0.23 eV/Å, where the run that made its structure had 0.03."]}, "run_times": ["a run of the DFT code that needed more memory, 15 runs (138 to 140 atoms): 1,102 to 3,559 s each on 16 vCPUs (AMD EPYC, Intel Xeon).", "r²SCAN+rVV10 relaxation, with the learned potential PET-MAD choosing the steps (138 atoms): 111 s on one H100.", "r²SCAN+rVV10 single point, with a search for lower electronic states, 12 runs (138 to 140 atoms): 751 to 5,906 s each on 16 vCPUs (AMD EPYC, Intel Xeon).", "r²SCAN+rVV10 relaxation of a molecule in the DFT code, with the learned potential PET-MAD choosing the steps, 2 runs (2 atoms): 13 to 19 s each on 8 vCPUs (AMD EPYC).", "r²SCAN+rVV10 single point of a molecule in the DFT code, with a search for lower electronic states, 2 runs (2 atoms): 18 to 60 s each on 8 vCPUs (AMD EPYC, Intel Xeon).", "search for the step's paths with the learned potential PET-MAD and D3(BJ) (140 atoms): 3,775 s on 16 vCPUs (AMD EPYC).", "r²SCAN+rVV10 search for saddles and their ends in the DFT code, with the learned potential PET-MAD choosing the steps, 4 runs (140 atoms): 5,168 to 18,430 s each on 32 vCPUs (AMD EPYC, Intel Xeon).", "r²SCAN+rVV10 relaxation, with the learned potential PET-MAD choosing the steps, 5 runs (138 to 140 atoms): 1,223 to 6,664 s each on 32 vCPUs (AMD EPYC, Intel Xeon).", "r²SCAN+rVV10 relaxation, with the learned potential PET-MAD choosing the steps (138 atoms): 1,375 s on 16 vCPUs (AMD EPYC).", "anneals by molecular dynamics, and relaxations with a learned potential, and not DFT (138 atoms): 69 s on one shared H100.", "rev-vdW-DF2 single point of a molecule in the DFT code, with a search for lower electronic states, 2 runs (2 atoms): 10 to 41 s each on 8 vCPUs (AMD EPYC, Intel Xeon).", "optB88-vdW single point of a molecule in the DFT code, with a search for lower electronic states, 2 runs (2 atoms): 10 to 24 s each on 8 vCPUs (AMD EPYC, Intel Xeon).", "RPBE single point of a molecule in the DFT code, with a search for lower electronic states, 2 runs (2 atoms): 6 to 19 s each on 8 vCPUs (AMD EPYC, Intel Xeon).", "rev-vdW-DF2 single point, with a search for lower electronic states, 2 runs (138 atoms): 650 to 1,963 s each on 16 vCPUs (Intel Xeon).", "optB88-vdW single point, with a search for lower electronic states, 2 runs (138 atoms): 612 to 694 s each on 16 vCPUs (AMD EPYC).", "RPBE single point, with a search for lower electronic states, 2 runs (138 atoms): 570 to 1,603 s each on 16 vCPUs (AMD EPYC, Intel Xeon).", "rev-vdW-DF2 single points on 5 structures in the DFT code, with a search for lower electronic states (140 atoms): 5,399 s on 16 vCPUs (Intel Xeon).", "optB88-vdW single points on 5 structures in the DFT code, with a search for lower electronic states (140 atoms): 11,652 s on 16 vCPUs (Intel Xeon).", "RPBE single points on 5 structures in the DFT code, with a search for lower electronic states (140 atoms): 4,984 s on 16 vCPUs (AMD EPYC).", "r²SCAN+rVV10 force constants by finite differences in the DFT code, 5 runs (138 to 140 atoms): 737 to 4,033 s each on 32 vCPUs (AMD EPYC, Intel Xeon).", "r²SCAN+rVV10 force constants by finite differences in the DFT code, 2 runs (2 atoms): 25 to 97 s each on 8 vCPUs (AMD EPYC, Intel Xeon).", "r²SCAN+rVV10 force constants by finite differences in the DFT code (138 atoms): 3,880 s on 16 vCPUs (Intel Xeon)."]}